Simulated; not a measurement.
{"formula": "Mo2SeS3", "space_group": "P3m1", "property": "vacancy", "of": {"defect": "S vacancy", "site": ["S", "1a", 0, 0, 0.3682], "charge": 0}, "method": {"name": "r²SCAN+rVV10 supercell, relaxed in a fixed cell", "program": "dft", "known_error": "In 25 pure metals the vacancy's energy was 0.3 eV from the measured one on average and up to 1.1 eV off, and five vacancies other than O's in compounds with a gap were 0.2 to 1.1 eV too low; no alloy or metallic compound was checked, and of magnetic compounds only two oxides, whose O vacancies were 0.3 and 0.9 eV too high."}, "notes": ["It is in a supercell of 72 atoms that repeats every 11.1 Å.", "In the compound the chemical potential of S is at most its element's, and wherever it is lower, the vacancy costs less by as much.", "Only the neutral defect was calculated, though in a crystal with a gap a charged one may cost less.", "An element's sites are numbered in the order in which the structure lists them."], "caution": "The crystal's structure or ground state is in some doubt; see the notes after the results.", "values": {"formation_energy_with_its_atom_put_in_its_element_eV": 3.19, "the_same_with_no_atom_moved_eV": 3.35, "element_as": "orthorhombic S₈ (space group Fddd)", "change_of_net_moment_muB": 0.0}, "structure": {"cell": {"a": 3.205, "c": 12.595}, "sites": [["Mo", "1a", 0, 0, 0], ["Mo", "1b", "1/3", "2/3", 0.4899], ["Se", "1a", 0, 0, 0.6252], ["S", "1a", 0, 0, 0.3682], ["S", "1b", "1/3", "2/3", 0.1228], ["S", "1b", "1/3", "2/3", 0.8773]], "relaxed_in": "r²SCAN+rVV10", "starting_structure": "a calculated one from the Materials Project"}, "ground_state": {"method": "r²SCAN+rVV10", "program": "dft", "energy_above_hull_meV_per_atom": 7, "magnetic_order": "none"}, "notes_on_the_results": {"notes": ["Of the sites that DFT relaxed, the cheapest is S1.", "Relaxing moves the nearest atoms: 3 Mo by 0.02 Å inwards on average.", "The crystal's gap in r²SCAN+rVV10 is 0.80 eV, and the vacancy leaves no level deep in it, and no free electrons or holes. Its filled levels lie in the valence band or near it, so any electrons that it frees lie that low, which doesn't rule out a deep donor.", "A learned potential (PET-OMat) gave DFT its first guesses, and found no other low minimum by pushing the atoms around this vacancy. Also relaxed: S2, 0.04 eV higher (its largest move is S's 0.07 Å); S3, 0.05 eV higher (its largest move is S's 0.07 Å).", "The remaining notes are on the crystal's structure and ground state.", "An estimate puts this formula's other structure higher. It rests on a stored DFT result in the DFT code's r²SCAN, shifted by a fit to the scale of the DFT code's r²SCAN+rVV10. Only the shift depends on a structure that a learned potential relaxed.", "At its size, the gap in r²SCAN+rVV10 is typically 20 to 40% too narrow, by our tests, and can be under half the real one."]}, "run_times": {"this_property": ["The learned potential PET-OMat, relaxations of a supercell with a vacancy (71 atoms, 3 defect positions): 40 s on 16 vCPUs (AMD EPYC).", "r²SCAN+rVV10 relaxation in a fixed cell, 4 runs (2×2×2 k-mesh): from 29 s to 31 s (both of those: 71 atoms, 6 steps) on 16 vCPUs (AMD EPYC), summing to 2.0 min.", "r²SCAN+rVV10 single point, 12 runs (71 atoms): from 16 s (2×2×2 k-mesh) to 50 s (48 k-points) on 16 vCPUs (AMD EPYC), summing to 6.9 min.", "r²SCAN+rVV10 single point, 2 runs (6 atoms): 7 s (576 k-points) and 7 s (96 k-points) on 4 vCPUs.", "Together these used 2.6 vCPU-hours.", "Its runs, timed or not, include those on the perfect crystal, but not any shared ones behind its element's energy."]}}